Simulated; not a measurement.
{"formula": "Cu3VSeS3", "space_group": "R3m", "property": "electronic permittivity and Born charges", "method": {"name": "HSE06 perturbation theory, with the ions held, on the structure from r²SCAN", "program": "dft", "known_error": "In our tests of HSE06 on 19 crystals without moments, the electronic permittivity was typically 2% from the measured one, and at worst 35% too low."}, "notes": ["The indices and the reflectance, at normal incidence, hold well below the gap and above the vibrations, and the polarisability is by Clausius and Mossotti's relation. A single permittivity is a mean over directions, and the single index and the reflectance follow from the mean electronic permittivity. The principal indices are listed lowest first, and the birefringence is their spread.", "Tensors have x along a and y in the plane of a and b, and a Born tensor is that of the atom at its site's listed position, with a row for each direction of the field.", "The structure's stability wasn't tested in HSE06.", "The remaining notes are on the crystal's structure and ground state.", "r²SCAN puts Cu's and Ag's filled d levels too high, so such a compound's gap is typically 0.6 to 1.1 eV too narrow, and can close."], "caution": "Some of these results are doubtful; see the notes after them.", "values": {"electronic_permittivity": 6.18, "refractive_index": 2.49, "principal_refractive_indices": [2.477, 2.477, 2.505], "birefringence": 0.028, "reflectance_below_the_gap": 0.182, "electronic_polarisability_Å3_per_formula_unit": 24.2, "electronic_permittivity_tensor": [[6.13, 0, 0], [0, 6.13, 0], [0, 0, 6.27]], "born_charges_e": [{"site": "Cu", "mean": 0.16, "tensor": [[0.13, 0.08, 0.21], [0.08, 0.23, -0.12], [0.15, -0.09, 0.11]]}, {"site": "V", "mean": 1.85, "tensor": [[1.89, 0, 0], [0, 1.89, 0], [0, 0, 1.77]]}, {"site": "Se", "mean": -0.52, "tensor": [[0.05, 0, 0], [0, 0.05, 0], [0, 0, -1.65]]}, {"site": "S", "mean": -0.6, "tensor": [[-1.25, 0.73, -0.56], [0.73, -0.4, 0.32], [-0.57, 0.33, -0.15]]}]}, "structure": {"cell": {"a": 7.747, "c": 9.223}, "sites": [["Cu", "9b", 0.1639, 0.8361, 0], ["V", "3a", 0, 0, 0.169], ["Se", "3a", 0, 0, 0.4227], ["S", "9b", 0.1788, 0.8212, 0.7544]], "relaxed_in": "r²SCAN", "starting_structure": "a guess, made by putting other elements into another crystal's structure, and relaxing or resizing it with learned potentials"}, "ground_state": {"method": "r²SCAN", "program": "dft", "energy_above_hull_meV_per_atom": 0, "magnetic_order": "none"}, "notes_on_the_results": {"notes": ["Where the gap without exact exchange is narrow or closed, as it is here, HSE06's electronic permittivity can be far off."]}, "run_times": {"this_property": ["HSE06 single point (8 atoms, 54 k-points): 18 s on 16 vCPUs (AMD EPYC).", "HSE06 DFPT permittivity and Born charges with their ground state (8 atoms, 54 k-points, further k-points of its own for the field's response): 71 s on 16 vCPUs (AMD EPYC).", "Together these used 24 vCPU-minutes."]}}